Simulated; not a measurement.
{"material": "amorphous SiO₂/largely crystalline HfO₂ with an oxide layer of Dy, at 10.9×10¹⁴ cations/cm²", "family": "thinner and thicker dipole layers between amorphous silica and largely crystalline hafnia", "design": {"dopant": "Dy", "codopant": null, "share": 50, "cations": 12}, "added_cations_1e14_per_cm2": {"Dy": 10.88}, "method": "Learned potentials made this structure. NEP89 quenched the two films, and PET-MAD relaxed them, and then, with every mass set to 25 u, melted the middle of the stack at 5000 K, held it at 3200 K for 4.5 ps, cooled it to 1400 K in 9 ps and then to 100 K, and relaxed it. r²SCAN in our DFT code at 500 eV (PAW, Γ point, dipole correction) then relaxed it for up to 12 steps, towards 0.12 eV/Å. Atoms tagged 0 stayed where the potentials put them, and those tagged 2 moved as one body. The undoped stacks' and crystalline oxides' values were calculated beforehand in our DFT code, with the same PAW files. A threshold shift is the vacuum step of a blank, which is the same stack with a layer of HfO₂, less this stack's. The learned potential is poor for open 4f shells, so it melted Y in place of Dy, and only the DFT relaxation tells the two apart. There Dy is trivalent, with its 4f electrons held in the core, so their levels are left out of the gap. The blank's layer has as many cations as this one. What HSE06 adds to the blank is taken from a blank with eight. No cell was tested for whether bonds still join the silica to the hafnia.", "check_against_measurements": "At this dose the method failed its check. With La, Al and Y, mean shifts from the blank were 0.37 V off, where predicting no shift gives 0.29, though the three came out in the measured order. From the stack with no layer, which wasn't the check's zero, they were 0.20 V off. The measured values were interpolated or scaled from other doses, and the other elements and quantities are unchecked at this one. Measured with Dy alone, in other stacks: about −0.25 V from a 1 nm cap, of which an unknown share reached the interface (Van Elshocht et al., Journal of Vacuum Science and Technology B 27, 209, 2009).", "limits": "There is no silicon channel, gate metal or fixed charge, and the layer was put at the interface by hand. The potentials have no explicit long-range electrostatics. PET-MAD's energies favour large dipoles more than r²SCAN's do, so it probably exaggerates differences between layers. The slab's free faces can set its gap. The melt's height is fixed by an assumed volume for each oxide, which the added thickness mostly repeats.", "note": "This is one small glass. Its step scatters from glass to glass by 0.6 to 1.2 V, depending on the layer, so only the mean of many is a prediction. A state's shares are as our DFT code divides it among the atoms, and another division would give other shares.", "caution": "Some of these results are doubtful; see the notes after them.", "zero_of_the_shifts": "The blank only adds HfO₂ to HfO₂, which should shift nothing, yet its vacuum step lies 0.41 ± 0.05 V from that of the stack with no layer, for an unknown cause. So the zero of these shifts is unsure by about that much, and those from the blank were mostly more negative than the measured ones.", "threshold_shift_of_all_cells_V": {"mean": -0.648, "standard_error": 0.07, "cells": 127, "mean_from_the_stack_with_no_layer": -0.243}, "r2SCAN": {"vacuum_step_hafnia_less_silica_eV": -0.428, "slab_gap_eV": 4.034, "highest_filled_state_shares": {"Si": 0.0, "O": 0.93, "Hf": 0.05, "Dy": 0.02}, "lowest_empty_state_shares": {"Si": 0.15, "O": 0.65, "Hf": 0.09, "Dy": 0.12}, "threshold_shift_V": -1.297, "largest_force_left_eV_per_angstrom": 0.204, "dopants": {"Dy": {"effective_coordination_number": 5.34, "oxygen_bond_angstrom": 2.274, "share_of_its_oxygens_on_Si": 0.5, "share_of_its_oxygens_on_Hf": 0.52}}, "Si_O_Si_bridges": 39, "oxygens_on_one_Si": 18, "O_O_bonds": 0}, "structure_from_the_learned_potentials": {"cell_angstrom": [10.5, 10.5, 31.0], "elements": "Si Si O O O O Si Si O Si Si Si O O Si O O O O O Si Si Si O Si Si O O Si Si O Si O O O O O Si Si O O O O O O O O O O O Si O Si O O O Si O O O Si O O O O O O O O Si Si O O O O O O O O Hf Hf O Hf Hf O O Hf O O Hf Hf O O O Hf O O O O O O O Hf O O Hf Hf Hf Hf O O Hf Hf O O O Hf Hf O O O O O O Hf O O Hf Hf O O O O Hf O O Hf O O O Hf O Hf O Dy Dy O O O Dy Dy O O O Dy Dy Dy O O Dy O O Dy O Dy O O O O Dy O Dy O O", "tags": "010100010111011111010101011000001110111100011011101101011010000110011010122222112222222112211212121211111112222112212221112122121212211111221111111111111111111111111111111111", "positions_angstrom": [[0.085, 1.847, 6.491], [1.041, 8.158, 9.546], [5.733, 1.923, 9.154], [9.631, 0.916, 12.243], [9.48, 2.924, 5.86], [9.494, 8.159, 6.431], [8.336, 3.964, 6.487], [2.692, 9.15, 11.943], [6.788, 7.422, 6.201], [3.849, 4.373, 11.417], [6.996, 1.256, 9.903], [7.273, 4.125, 15.733], [6.843, 3.628, 5.912], [4.376, 3.385, 12.675], [5.325, 9.328, 10.763], [3.498, 2.775, 15.505], [5.128, 5.439, 11.192], [1.446, 9.009, 10.857], [8.656, 5.58, 6.382], [7.024, 6.736, 12.775], [0.212, 9.227, 6.782], [9.018, 2.325, 11.82], [4.4, 2.756, 8.759], [1.577, 2.011, 14.113], [8.275, 7.118, 6.863], [8.656, 7.127, 9.988], [3.922, 10.02, 11.212], [4.267, 8.167, 5.42], [3.259, 9.254, 6.17], [3.869, 7.798, 8.538], [1.657, 8.867, 6.059], [5.261, 3.991, 6.173], [8.219, 5.386, 15.623], [7.937, 5.753, 10.596], [3.063, 7.733, 12.531], [4.216, 2.88, 5.548], [6.045, 9.002, 12.189], [7.47, 8.292, 12.504], [6.691, 5.56, 11.706], [3.725, 3.415, 10.086], [1.594, 2.156, 5.942], [10.28, 0.24, 6.295], [2.362, 7.375, 8.966], [4.895, 8.086, 9.79], [2.408, 4.921, 11.864], [8.092, 7.309, 8.483], [8.37, 1.366, 9.072], [5.918, 4.154, 14.796], [9.407, 3.464, 12.871], [3.715, 9.208, 7.74], [1.884, 3.084, 15.289], [8.323, 8.273, 11.083], [5.203, 6.975, 6.099], [6.902, 4.16, 12.457], [8.313, 3.641, 8.067], [5.059, 6.347, 17.856], [3.9, 6.989, 16.9], [0.012, 2.103, 8.093], [10.332, 7.018, 9.943], [4.516, 6.73, 7.539], [3.172, 1.799, 6.219], [5.078, 5.465, 5.473], [3.427, 1.845, 7.83], [6.062, 1.763, 13.637], [9.74, 3.172, 10.45], [3.462, 0.288, 5.663], [4.916, 3.97, 7.785], [7.472, 1.994, 11.287], [6.44, 10.243, 10.042], [9.313, 2.744, 8.961], [5.873, 3.331, 13.374], [0.502, 9.185, 8.401], [9.691, 0.519, 15.649], [4.287, 4.304, 23.767], [1.81, 2.548, 25.525], [4.62, 6.054, 25.579], [9.869, 2.546, 25.58], [1.811, 6.051, 25.526], [5.091, 4.514, 20.5], [9.596, 2.603, 20.114], [3.177, 9.55, 24.052], [7.059, 9.552, 25.524], [5.764, 7.8, 25.154], [0.513, 4.296, 25.155], [4.287, 0.802, 23.768], [1.759, 7.801, 23.567], [0.512, 7.797, 25.154], [4.94, 0.225, 15.52], [7.868, 8.127, 16.821], [0.515, 0.797, 25.155], [8.428, 9.549, 24.052], [2.573, 5.885, 21.67], [5.773, 2.167, 21.076], [9.539, 0.798, 23.767], [0.221, 1.032, 17.44], [7.01, 7.797, 23.567], [0.893, 8.097, 15.391], [1.81, 9.549, 25.525], [2.452, 8.145, 19.684], [7.061, 6.052, 25.526], [9.995, 6.413, 17.452], [2.881, 9.639, 21.966], [4.062, 2.652, 20.116], [5.046, 7.504, 20.708], [7.214, 0.432, 17.187], [8.042, 9.455, 18.292], [0.983, 4.61, 21.67], [3.176, 6.053, 24.052], [5.762, 0.8, 25.154], [4.619, 9.55, 25.579], [7.057, 2.549, 25.524], [4.085, 9.335, 20.351], [4.161, 0.152, 17.346], [9.87, 6.047, 25.577], [1.759, 4.3, 23.569], [9.996, 9.647, 18.082], [8.426, 2.547, 24.053], [8.427, 6.048, 24.052], [4.617, 2.553, 25.58], [7.798, 3.778, 19.621], [0.342, 2.575, 21.731], [7.734, 7.886, 19.542], [9.537, 4.296, 23.768], [7.976, 0.92, 19.621], [3.177, 2.552, 24.052], [7.009, 0.799, 23.568], [8.222, 2.536, 21.89], [5.762, 4.301, 25.156], [7.289, 2.291, 18.024], [7.007, 4.301, 23.569], [9.323, 2.511, 17.972], [1.76, 0.802, 23.567], [9.538, 7.799, 23.765], [6.884, 7.9, 21.419], [5.718, 9.789, 21.458], [5.225, 9.713, 18.682], [7.122, 0.697, 21.486], [2.979, 2.625, 21.794], [4.288, 7.802, 23.766], [9.869, 9.547, 25.579], [1.561, 0.869, 21.333], [0.582, 1.366, 19.462], [6.821, 4.116, 21.367], [5.086, 2.125, 18.064], [0.888, 4.752, 17.706], [7.802, 6.241, 17.974], [3.946, 6.216, 15.499], [3.254, 0.744, 19.855], [6.673, 4.261, 17.282], [1.046, 7.983, 21.514], [1.36, 8.415, 17.559], [3.604, 8.566, 16.874], [2.076, 0.125, 17.209], [1.581, 4.66, 15.172], [0.293, 0.213, 13.858], [0.157, 4.946, 11.951], [2.147, 6.662, 14.184], [8.223, 8.932, 13.783], [2.486, 6.366, 17.631], [3.814, 1.181, 13.93], [0.0, 6.409, 13.384], [0.232, 4.288, 19.746], [7.358, 0.481, 15.062], [3.112, 4.0, 18.788], [3.702, 6.079, 19.796], [7.508, 5.993, 21.748], [7.693, 2.571, 15.822], [2.31, 10.181, 13.136], [10.369, 6.128, 21.871], [4.435, 4.122, 16.984], [8.166, 9.468, 21.946], [9.382, 7.239, 15.185], [0.298, 9.928, 21.37], [1.148, 2.73, 16.697]]}, "structure_after_r2SCAN": {"cell_angstrom": [10.5, 10.5, 31.0], "elements": "Si Si O O O O Si Si O Si Si Si O O Si O O O O O Si Si Si O Si Si O O Si Si O Si O O O O O Si Si O O O O O O O O O O O Si O Si O O O Si O O O Si O O O O O O O O Si Si O O O O O O O O Hf Hf O Hf Hf O O Hf O O Hf Hf O O O Hf O O O O O O O Hf O O Hf Hf Hf Hf O O Hf Hf O O O Hf Hf O O O O O O Hf O O Hf Hf O O O O Hf O O Hf O O O Hf O Hf O Dy Dy O O O Dy Dy O O O Dy Dy Dy O O Dy O O Dy O Dy O O O O Dy O Dy O O", "tags": "010100010111011111010101011000001110111100011011101101011010000110011010122222112222222112211212121211111112222112212221112122121212211111221111111111111111111111111111111111", "positions_angstrom": [[0.085, 1.847, 6.491], [1.02, 8.126, 9.521], [5.733, 1.923, 9.154], [9.728, 0.526, 11.933], [9.48, 2.924, 5.86], [9.494, 8.159, 6.431], [8.336, 3.964, 6.487], [2.734, 9.052, 11.844], [6.788, 7.422, 6.201], [3.824, 4.345, 11.351], [6.983, 1.131, 9.78], [7.236, 3.929, 15.543], [6.843, 3.628, 5.912], [4.381, 3.268, 12.504], [5.335, 9.294, 10.693], [3.344, 2.637, 15.211], [5.1, 5.382, 11.1], [1.436, 8.981, 10.835], [8.656, 5.58, 6.382], [6.974, 6.64, 12.67], [0.212, 9.227, 6.782], [8.972, 1.916, 11.751], [4.4, 2.756, 8.759], [1.45, 1.782, 13.753], [8.275, 7.118, 6.863], [8.692, 7.041, 9.951], [3.948, 10.021, 11.186], [4.267, 8.167, 5.42], [3.259, 9.254, 6.17], [3.869, 7.798, 8.538], [1.657, 8.867, 6.059], [5.261, 3.991, 6.173], [8.313, 5.077, 15.47], [7.877, 5.699, 10.458], [3.156, 7.602, 12.283], [4.216, 2.88, 5.548], [6.089, 9.006, 12.108], [7.458, 8.185, 12.401], [6.677, 5.469, 11.564], [3.639, 3.408, 10.019], [1.594, 2.156, 5.942], [10.28, 0.24, 6.295], [2.362, 7.375, 8.966], [4.869, 8.025, 9.8], [2.415, 4.881, 11.884], [8.092, 7.309, 8.483], [8.342, 1.356, 8.96], [5.917, 4.045, 14.565], [9.173, 2.845, 13.028], [3.715, 9.208, 7.74], [1.746, 2.847, 14.932], [8.34, 8.191, 11.032], [5.203, 6.975, 6.099], [6.915, 4.019, 12.218], [8.313, 3.641, 8.067], [4.825, 6.133, 17.503], [3.692, 6.775, 16.534], [0.012, 2.103, 8.093], [10.333, 7.014, 9.822], [4.516, 6.73, 7.539], [3.172, 1.799, 6.219], [5.078, 5.465, 5.473], [3.427, 1.845, 7.83], [6.012, 1.631, 13.438], [9.67, 3.002, 10.523], [3.462, 0.288, 5.663], [4.916, 3.97, 7.785], [7.433, 1.634, 11.253], [6.39, 10.127, 9.814], [9.313, 2.744, 8.961], [5.89, 3.196, 13.154], [0.502, 9.185, 8.401], [9.569, 0.379, 15.365], [4.025, 4.128, 23.449], [1.548, 2.372, 25.207], [4.357, 5.877, 25.26], [9.607, 2.37, 25.261], [1.548, 5.875, 25.207], [4.894, 4.329, 20.129], [9.395, 2.401, 19.83], [2.914, 9.374, 23.734], [6.797, 9.376, 25.205], [5.502, 7.623, 24.835], [0.251, 4.119, 24.836], [4.025, 0.625, 23.45], [1.497, 7.625, 23.248], [0.25, 7.621, 24.835], [4.817, 0.079, 15.233], [7.76, 7.824, 16.596], [0.253, 0.62, 24.836], [8.165, 9.373, 23.733], [2.378, 5.709, 21.335], [5.572, 1.981, 20.694], [9.277, 0.622, 23.449], [0.057, 0.866, 17.144], [6.747, 7.621, 23.248], [0.711, 8.044, 14.984], [1.548, 9.372, 25.207], [2.27, 7.961, 19.331], [6.799, 5.876, 25.208], [9.992, 6.312, 17.2], [2.649, 9.452, 21.631], [3.846, 2.476, 19.778], [4.851, 7.322, 20.365], [7.072, 0.197, 16.911], [7.897, 9.211, 17.989], [0.794, 4.437, 21.344], [2.914, 5.876, 23.734], [5.5, 0.623, 24.836], [4.356, 9.373, 25.26], [6.795, 2.372, 25.205], [3.885, 9.155, 20.025], [3.976, -0.055, 17.01], [9.608, 5.871, 25.258], [1.497, 4.124, 23.25], [9.837, 9.478, 17.763], [8.164, 2.37, 23.735], [8.164, 5.871, 23.733], [4.354, 2.377, 25.262], [7.652, 3.638, 19.345], [0.132, 2.396, 21.428], [7.595, 7.676, 19.277], [9.275, 4.119, 23.45], [7.815, 0.738, 19.334], [2.914, 2.376, 23.733], [6.747, 0.623, 23.249], [7.99, 2.351, 21.586], [5.499, 4.125, 24.837], [7.106, 2.066, 17.763], [6.745, 4.125, 23.251], [9.157, 2.334, 17.692], [1.497, 0.626, 23.249], [9.276, 7.622, 23.446], [6.672, 7.72, 21.11], [5.499, 9.608, 21.138], [5.019, 9.504, 18.348], [6.901, 0.515, 21.18], [2.765, 2.461, 21.449], [4.026, 7.625, 23.447], [9.607, 9.371, 25.26], [1.354, 0.676, 21.007], [0.428, 1.218, 19.15], [6.6, 3.935, 21.046], [4.934, 1.952, 17.74], [0.789, 4.51, 17.487], [7.882, 5.976, 17.824], [3.713, 5.946, 15.153], [3.07, 0.561, 19.516], [6.582, 4.117, 17.053], [0.869, 7.805, 21.165], [1.171, 8.208, 17.218], [3.417, 8.359, 16.487], [1.892, -0.044, 16.846], [1.349, 4.355, 14.502], [0.225, -0.217, 13.682], [0.286, 4.209, 12.526], [2.054, 6.546, 13.793], [8.227, 8.794, 13.681], [2.28, 6.183, 17.265], [3.776, 1.058, 13.628], [-0.154, 6.129, 13.177], [0.016, 4.116, 19.433], [7.291, 0.324, 14.79], [2.899, 3.823, 18.418], [3.512, 5.915, 19.445], [7.293, 5.807, 21.439], [7.52, 2.352, 15.648], [2.342, 9.938, 13.129], [10.184, 5.962, 21.487], [4.361, 3.958, 16.679], [7.94, 9.295, 21.632], [9.26, 7.035, 14.932], [0.082, 9.75, 20.987], [0.963, 2.6, 16.327]]}, "notes_on_the_results": {"known_limit": "Where our DFT code holds a lanthanide's 4f shell in the core, it uses pslibrary's PAW files with an added f projector. That projector was set by agreement with VASP, so a repeat in VASP isn't wholly independent. "}, "run_times": ["melt and quench of 2 cells with the learned potential PET-MAD, 64 runs (174 atoms): 2,479 to 5,408 s each on 4 vCPUs (AMD EPYC, Intel Xeon).", "r²SCAN relaxation in our DFT code, 127 runs (174 atoms): 151 to 1,354 s each on 16 vCPUs (AMD EPYC, Intel Xeon).", "HSE06 single point in our DFT code, 4 runs (174 atoms): 646 to 1,273 s each on 16 vCPUs (AMD EPYC, Intel Xeon)."]}